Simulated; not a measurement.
{"series": "The ions of Ru(CO)ₙ(NH3), in the gas", "what_changes": "the number of CO ligands, n", "about": "These values are gathered from the members' own records, and the series may have further members that aren't given here. A pair of members is compared in the methods that have both. The methods disagree on it if two put it in opposite orders, each by more than any stated margin, and it's otherwise too close to tell if one is within that margin. Signs are counted likewise. A percentage is null where the mean size is within the margin. Agreement between methods doesn't show that they're right.", "quantities": [{"quantity": "the vertical ionisation energy, in eV", "methods_and_checks": ["Single points in PySCF, in a triple-zeta basis with diffuse functions (quadruple zeta for CCSD(T)), on ωB97X-D3(BJ) structures, with a shared spin–orbit shift and, unless the value is vertical, zero-point energy. A member may never have been made. The check that follows covers only the members that are marked as within it. On 24 measured vertical ionisation energies of transition metals' compounds (d⁰ and d¹⁰ halides and oxides, metallocenes and two carbonyls), ωB97M-V is off by a mean of 0.22 eV (2.3%), which passes the limit of 5% that was set beforehand, as do its trends."], "agreement": {"margin": 0.05, "all methods": {"on_each_pair's_order": {"agree": 9, "disagree": 1}}, "PBE0-D3(BJ) against ωB97M-V": {"on_each_pair's_order": {"agree": 9, "disagree": 0, "too_close_to_tell": 1}, "mean_difference": 0.142, "mean_absolute_difference_as_percent_of_the_mean_size": 2.1}, "r²SCAN-D4 against ωB97M-V": {"on_each_pair's_order": {"agree": 10, "disagree": 0}, "mean_difference": 0.256, "mean_absolute_difference_as_percent_of_the_mean_size": 3.8}, "B2GP-PLYP-D3(BJ) against ωB97M-V": {"on_each_pair's_order": {"agree": 9, "disagree": 1}, "mean_difference": 0.352, "mean_absolute_difference_as_percent_of_the_mean_size": 5.2}, "CCSD(T) against ωB97M-V": {"on_each_pair's_order": {"agree": 5, "disagree": 1}, "mean_difference": 0.232, "mean_absolute_difference_as_percent_of_the_mean_size": 3.6}}}, {"quantity": "the adiabatic ionisation energy, in eV", "methods_and_checks": ["Single points in PySCF, in a triple-zeta basis with diffuse functions (quadruple zeta for CCSD(T)), on ωB97X-D3(BJ) structures, with a shared spin–orbit shift and, unless the value is vertical, zero-point energy. A member may never have been made. Each ion has the lowest form that any start reached. Other isomers weren't searched for, and may lie lower. The check that follows covers only the members that are marked as within it. On 23 measured adiabatic ionisation energies of transition metals' compounds (small oxides, carbonyls, Cp compounds and three monofluorides), ωB97M-V is off by a mean of 0.22 eV (2.9%), which passes the limit of 5% that was set beforehand, as do its trends."], "agreement": {"margin": 0.05, "all methods": {"on_each_pair's_order": {"agree": 6, "disagree": 1, "too_close_to_tell": 3}}, "PBE0-D3(BJ) against ωB97M-V": {"on_each_pair's_order": {"agree": 8, "disagree": 0, "too_close_to_tell": 2}, "mean_difference": 0.21, "mean_absolute_difference_as_percent_of_the_mean_size": 3.3}, "r²SCAN-D4 against ωB97M-V": {"on_each_pair's_order": {"agree": 7, "disagree": 0, "too_close_to_tell": 3}, "mean_difference": 0.38, "mean_absolute_difference_as_percent_of_the_mean_size": 6.1}, "B2GP-PLYP-D3(BJ) against ωB97M-V": {"on_each_pair's_order": {"agree": 7, "disagree": 1, "too_close_to_tell": 2}, "mean_difference": 0.446, "mean_absolute_difference_as_percent_of_the_mean_size": 7.1}, "CCSD(T) against ωB97M-V": {"on_each_pair's_order": {"agree": 3, "disagree": 1, "too_close_to_tell": 2}, "mean_difference": 0.308, "mean_absolute_difference_as_percent_of_the_mean_size": 5.0}}}, {"quantity": "the adiabatic electron affinity, in eV"}, {"quantity": "the peak of the total cross section for ionisation by electrons, in Å²", "methods_and_checks": ["The binary-encounter-Bethe (BEB) model, on PySCF's Hartree–Fock orbitals with its threshold moved to DFT's ionisation energy, or on G₀W₀'s levels from ωB97X-D3(BJ). Both have core potentials beyond Ne. On 1 measured peak cross section of a transition metal's compound, BEB on Hartree–Fock's levels is off by 0.30 Å² (2.0%), but that is too few to judge."], "agreement": {"BEB on G₀W₀'s levels against BEB on Hartree–Fock's levels": {"on_each_pair's_order": {"agree": 10, "disagree": 0}, "mean_difference": 2.62, "mean_absolute_difference_as_percent_of_the_mean_size": 17.6}}}, {"quantity": "the mean static electronic polarisability, in Å³", "methods_and_checks": ["ωB97M-V without its VV10 term, in PySCF, with all electrons in x2c-TZVPPall and diffuse functions. The polarisability is the electronic part alone, from the dipole in small static fields. The check that follows covers only the members that are marked as within it. On 16 measured polarisabilities (of hydrides, halides, three metallocenes and OsO4), ωB97M-V is off by a mean of 0.31 Å³ (3.6%), which passes the limit of 6% that was set beforehand, as do its trends."]}]}